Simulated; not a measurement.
{"film": "amorphous In–Ga–Zn oxide (In:Ga:Zn = 2:1:3)", "defect": "one added H", "method": "Plane-wave PAW DFT in VASP 6.6.1, with the potentials In_d, Ga_d_GW, Zn, O and H, at 450 eV, in a periodic amorphous cell of about 72 metal atoms, made self-consistent at the one k-point (¼, ¼, ¼). Each run begins with a rough one in PBEsol, which in a charged cell gives a BRMIX warning, as it starts from neutral atoms. Every run is a single point at a structure that r²SCAN relaxed in our DFT code, in a cell that a learned potential had quenched. A defect's structure is a minimum from a search about one site. It needn't be the lowest there, nor its charge the stable one. The cell has one defect for about 100 O, and a uniform background cancels any charge. Its O are matched to the perfect film's by the least movement, which also names any vacant site, and a distance from the defect is from the nearest of that site and its H. r²SCAN and LAK are meta-GGAs, and HSE06 is a screened hybrid. A quadrupole coupling, as NMR sees it, is C_Q = eQV_zz/h, where V_zz is the largest principal value in size of the electric field gradient at the nucleus, with the atoms at rest and no spin. η is that tensor's asymmetry, from 0 to 1, and near 1 the sign of C_Q means little. Q is 2.85783 for ²H, −25.58 for ¹⁷O, 772 for ¹¹⁵In, 107 for ⁷¹Ga and 122 for ⁶⁷Zn, in mb (Pyykkö, Mol. Phys. 116, 1328, 2018), the last good to 8%. The cores are frozen, so their polarisation is left out. The atoms described are any H, any hydroxyl's O, the nearest metal to any H on metal and, where electrons are trapped, the nearby metal or pair of metals whose spheres gain most s electrons in r²SCAN. Beside an H, those must also match the metals that hold the electrons in our DFT code. If that leaves no O or no metal, the most changed one is added, which is that within 4 Å whose 1s level the defect moves most, up or down. In, Ga and Zn count as bonded to O within 2.65, 2.35 and 2.5 Å, and to H within 2.45, 2.2 and 2.25, and H to O within 1.3.", "film's_making": "The film is modelled by 7 cubic, periodic and stoichiometric cells of 162 atoms, with no surface and no hydrogen of their own. A learned potential cooled each from a melt, at 10 K/ps from 1,900 to 700 K, at no pressure. 3 more of this film's cells were dropped for beginning to crystallise. r²SCAN relaxed the cells to zero pressure, though a cube keeps a shear stress of about 1 GPa, and aged them: it put a vacancy (neutral, and +2) or a proton at each O, or a hydride beside each metal atom, relaxed, undid that and relaxed again, and kept any form that was over 0.04 eV lower with no O–O or metal–metal bond. A wider search can still find lower ones. A sputtered or ALD film isn't made so, and its structure may differ.", "known_errors": "Against PySCF's r²SCAN with all electrons in 11 small molecules, the gradients at In, Ga and Zn were on average 10 to 12% too small with the usual potentials, and 2 to 4% with semicore ones, which free the next s and p shells. With either they were about 4% too small at O, and 3% too large at H. In four cells of amorphous InGaZnO₄, semicore potentials raised In's by 10%, Ga's by 9% and Zn's by 4%. No value here is corrected for that. In five defects' cells with the usual potentials, a cutoff of 600 eV or four k-points moved an element's in r²SCAN by under 1% on average. No larger cell was tried, and no second code has repeated a film.", "lab_check": "Against seven measured couplings of Zn, Ga and O in crystalline oxides and hydroxides, r²SCAN's median miss was 20%, which misses our bar of 15%, LAK's 20% and HSE06's 18%. r²SCAN's were 20 to 26% too small at three Ga, 43% at the one Zn, and up to 17% too large at three O. With semicore potentials, which we tried afterwards, its median miss was 18%. We found none at In or H, or in a film.", "series": "Quadrupole couplings: added H atoms in amorphous In–Ga–Zn oxide (In:Ga:Zn = 2:1:3)", "cell": {"name": "cell 6, site 119", "atoms_with_no_defect": "In24 Ga12 Zn36 O90", "side_Å": 12.56, "film's_density_g/cm³": 6.06}, "charge": "−1", "hydrogen_is": "H on metal", "atoms_within_4_Å_of_the_defect_or_described_below,_by_their_numbers_in_this_cell,_xyz_in_Å": "H 162: 0.00 0.00 0.00; Zn 63: -1.56 0.00 0.58; Zn 58: 0.49 1.29 -0.97; O 142: 1.63 -0.16 -1.94; Zn 40: 1.73 -1.83 -0.48; Zn 61: 0.46 -1.01 2.42; O 150: 1.68 2.18 0.45; O 92: 0.73 -2.46 1.13; O 120: -1.50 1.81 -1.58; O 140: -2.39 -1.65 -0.17; O 128: -1.44 -0.70 2.46; O 119: 0.07 -2.51 -1.54; O 117: -1.75 1.83 1.51; O 110: 0.98 0.84 2.71; Zn 71: 0.15 2.54 1.67; O 161: 2.97 -0.89 0.86; In 11: 0.09 -0.98 -3.23; In 20: -1.03 -3.27 0.39; In 16: 2.85 1.00 1.73; O 129: 0.69 3.14 -1.83; Zn 65: -1.56 0.99 3.34", "about_this_form": ["This form came from a search for H on metal, which usually isn't the lowest at this charge: in r²SCAN a hydroxyl beside a metal–metal bond is often lower.", "The film doesn't go back once this defect is undone, so its changes include a lasting rearrangement."], "nuclei": [{"nucleus": "²H of atom 162", "is": "an H on metal", "neighbours_(and_how_many_O_each_metal_has)": "Zn at 1.66 Å (3 O), Zn at 1.69 Å (4 O); nearest O at 2.54 and 2.79 Å", "C_Q_MHz": {"r²SCAN": 0.057, "LAK": 0.058, "HSE06": 0.058}, "η": {"r²SCAN": 0.59, "LAK": 0.59, "HSE06": 0.59}}, {"nucleus": "¹⁷O of atom 129", "is": "the most changed O within 4 Å", "neighbours_(and_how_many_O_each_metal_has)": "Zn at 1.96 Å (4 O), Ga at 1.99 Å (5 O), Zn at 2.03 Å (4 O), Zn at 2.06 Å (4 O)", "from_the_defect_Å": 3.7, "in_the_perfect_film": "Ga at 1.86 Å (4 O), Zn at 2.02 Å (4 O), Zn at 2.06 Å (4 O), Zn at 2.16 Å (4 O)", "moved_from_there_Å": 0.33, "in_the_perfect_film_in_r²SCAN": {"C_Q_MHz": 3.54, "η": 0.99}, "C_Q_MHz": {"r²SCAN": 2.46, "LAK": 2.39, "HSE06": 2.5}, "η": {"r²SCAN": 0.22, "LAK": 0.2, "HSE06": 0.25}}, {"nucleus": "⁶⁷Zn of atom 63", "is": "the nearest metal to an H on metal", "neighbours": "O at 1.99, 2.01 and 2.07 Å; H at 1.66 Å; nearest metal Zn at 2.88 Å", "from_the_defect_Å": 1.66, "in_the_perfect_film": "O at 1.99, 1.99, 2.01 and 2.10 Å; nearest metal Zn at 2.86 Å", "moved_from_there_Å": 0.39, "in_the_perfect_film_in_r²SCAN": {"C_Q_MHz": -21.3, "η": 0.71}, "C_Q_MHz": {"r²SCAN": 20.1, "LAK": 20.6, "HSE06": 20.6}, "η": {"r²SCAN": 0.26, "LAK": 0.24, "HSE06": 0.26}}], "other_atoms_within_4_Å": {"columns": "the atom (and its neighbours), its distance from the defect in Å, C_Q in MHz in the perfect film in r²SCAN, the same here in r²SCAN, LAK and HSE06, and η here in r²SCAN", "rows": ["Zn 58 (4 O and 1 H, was 4 O) 1.69 25.3 -17.0 -17.7 -17.8 0.73", "O 142 (InGaZn2) 2.54 -2.48 -2.73 -2.60 -2.90 0.33", "Zn 40 (5 O) 2.56 -14.5 13.0 13.4 13.1 0.54", "Zn 61 (4 O) 2.66 -20.0 30.3 30.8 30.6 0.26", "O 150 (InZn3) 2.79 1.51 -1.75 -1.69 -1.84 0.52", "O 92 (In2Zn2, was InZn3) 2.80 1.20 1.48 1.37 1.54 0.68", "O 120 (GaZn2, was InZn3) 2.83 2.56 2.86 2.77 2.93 0.68", "O 140 (InZn3) 2.91 2.82 -3.58 -3.44 -3.74 0.86", "O 128 (Zn4) 2.93 1.55 1.35 1.27 1.37 0.86", "O 119 (In3Zn) 2.94 -1.87 -1.59 -1.55 -1.67 0.57", "O 117 (InZn3, was InZn2) 2.95 -1.49 2.10 2.04 2.16 0.55", "O 110 (In2Zn2) 3.00 1.76 2.25 2.13 2.34 0.70", "Zn 71 (5 O) 3.04 -21.5 -10.5 -10.8 -11.1 0.48", "O 161 (InZn3) 3.22 -2.97 -1.33 -1.22 -1.45 0.28", "In 11 (5 O, was 6 O) 3.37 -206 218 215 229 0.61", "In 20 (6 O) 3.45 -107 -234 -233 -246 0.72", "In 16 (6 O, was 5 O) 3.48 -277 172 171 181 0.97", "Zn 65 (4 O) 3.82 -12.6 -16.5 -16.8 -17.2 0.39"]}, "run_times": ["r²SCAN ground state, with core levels and field gradients, in VASP, 2 runs (162 to 163 atoms): 612 to 804 s each on 16 vCPUs (AMD EPYC, Intel Xeon).", "LAK ground state, with core levels and field gradients, in VASP (163 atoms): 910 s on 16 vCPUs (AMD EPYC).", "HSE06 ground state, with core levels and field gradients, in VASP (163 atoms): 2,943 s on 16 vCPUs (AMD EPYC)."]}